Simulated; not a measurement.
{"formula": "Er4PdGa12", "space_group": "Im-3m", "property": "Bader charges", "method": {"name": "r²SCAN, with Bader's analysis of the density", "program": "our DFT code", "known_error": "In our tests on ten compounds of lanthanides with 4f in the core, our DFT code's charge on the lanthanide was 0.03 to 0.08 e higher than VASP's, and no other element's differed by more."}, "notes": ["Sites are numbered by element in the order of the structure's list, and are given only where an element's atoms differ by 0.05 e or more.", "A Bader charge is not an oxidation state: in a salt it's usually smaller, and in an alloy it also counts how the atoms share the space.", "Our own script averages the atoms' charges, and gives any maximum of the density on a bond between two like atoms of a non-metal or metalloid to those atoms.", "Electrons between the atoms, as in an electride, count as an atom's unless the density has a maximum there.", "The remaining notes are on the crystal's structure and ground state.", "Er is calculated as trivalent, with its 4f electrons held in the core, so their moment and levels are left out. Its PAW file is pslibrary's, regenerated with an added f projector that was set by agreement with VASP."], "values": {"mean_charges_e": {"Er": 1.47, "Pd": -0.86, "Ga": -0.42}, "charges_of_unlike_sites_e": {"Ga1": -0.46, "Ga2": -0.37}, "mean_basin_volumes_Å3": {"Er": 16.0, "Pd": 20.4, "Ga": 18.7}}, "structure": {"cell": {"a": 8.511}, "sites": [["Er", "8c", 0.25, 0.25, 0.25], ["Pd", "2a", 0, 0, 0], ["Ga", "12d", 0.25, 0, 0.5], ["Ga", "12e", 0.2973, 0, 0]], "relaxed_in": "r²SCAN", "starting_structure": "a calculated one from the Materials Project"}, "ground_state": {"method": "r²SCAN", "program": "our DFT code", "energy_above_hull_meV_per_atom": 0, "magnetic_order_without_4f_moments": "none"}, "run_times": {"this_property": ["Our DFT code, r²SCAN single point with Bader charges (17 atoms, 7×7×7 k-mesh): 50 s on 4 vCPUs (Intel Xeon)."]}}